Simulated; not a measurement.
{"formula": "BaPu(PO4)2", "space_group": "C2/m", "property": "effective masses", "method": {"name": "r²SCAN without spin–orbit coupling or phonons, as the bare bands' conductivity masses, averaged over each edge's carriers at 300 K", "program": "Our DFT code and BoltzTraP2 26.3.1"}, "notes": ["A carrier's mass is the harmonic mean over directions.", "The distance to the next band is the least at one k-point, among the states within 0.1 eV of the edge.", "A density-of-states mass is that of one band with both spins which would hold as many carriers.", "The moments are held in their order, which a real crystal may have lost at 300 K. Another order, even of nearly the same energy, can halve or double a heavy mass.", "Values are capped at 50 mₑ. A heavier mass is only rough, and the interpolation's noise can make it far too light.", "In reality an actinide's 5f bands are much changed by spin–orbit coupling and by correlation, which are left out, so the figures for any edge that is made of them are only a rough guide.", "Coordinates of k are in the reciprocal axes of the conventional cell.", "The remaining notes are on the crystal's structure and ground state.", "A partly filled 5f shell has several states in r²SCAN, and a calculation can end in one that is up to 0.1 eV per atom above the lowest, with another gap and another ranking of the magnetic orders.", "r²SCAN puts the filled 5f levels of plutonium too high and the empty ones too low, so the real gap may be much wider than r²SCAN's, as it was by 1.5 to 2 eV in our tests of three dioxides.", "r²SCAN can choose the wrong magnetic order, or give one to a crystal that really has none."], "caution": "Some of these results are doubtful; see the notes after them.", "values": {"electron_mass_mₑ": "over 50", "electron_masses_by_direction_mₑ": {"along a": "over 50", "along b": "over 50", "normal to the ab plane": "over 50"}, "electron_density_of_states_mass_mₑ": 17, "effective_density_of_conduction_states_at_300_K_per_cm3": 1.8e+21, "conduction_bottom_at": "zone-boundary point k = (1, 0, 0)", "distance_to_the_next_conduction_band_of_its_spin_eV": 0.5, "distance_to_the_conduction_bottom_of_the_other_spin_eV": 0.93, "hole_mass_mₑ": 9.0, "hole_masses_by_direction_mₑ": {"along b": 7.5, "at 9° from a": 8.8, "at 9° from the normal to the ab plane": 12}, "hole_density_of_states_mass_mₑ": 9.0, "effective_density_of_valence_states_at_300_K_per_cm3": 6.8e+20, "valence_top_at": "zone-boundary point k = (0.5, 0.5, 0)", "distance_to_the_next_valence_band_of_its_spin_eV": 0.17, "distance_to_the_valence_top_of_the_other_spin_eV": 0.69}, "structure": {"cell": {"a": 8.258, "b": 5.372, "c": 8.309, "beta": 93.28}, "sites": [["Ba", "2a", 0, 0, 0], ["Pu", "2c", 0, 0, 0.5], ["P", "4i", 0.3813, 0, 0.729], ["O", "4i", 0.2579, 0, 0.5816], ["O", "4i", 0.3108, 0, 0.8927], ["O", "8j", 0.0122, 0.2644, 0.289]], "relaxed_in": "r²SCAN", "starting_structure": "a calculated one from the Open Quantum Materials Database"}, "ground_state": {"method": "r²SCAN", "program": "our DFT code", "energy_above_hull_meV_per_atom": 54, "magnetic_order": "ferromagnetic", "kind_of_order_is_decided_in_this_method": false}, "repeats": [{"of": "a calculation of effective masses", "report": ["Carrier masses, on the structure that our DFT code relaxed, by BoltzTraP2 on VASP's bands in r²SCAN without spin–orbit coupling, whose gap is 1.24 eV. They are averaged over the carriers in all of a band edge's valleys at 300 K, with one relaxation time. Below, k is in the reciprocal axes of the conventional cell.", "Electrons, whose edge lies at the zone-boundary point k = (1, 0, 0): 85 mₑ along a, 97 along b and 1200 normal to the ab plane, with a harmonic mean of 130. Their density-of-states mass, that of one band with both spins which would hold as many carriers as all their valleys do, is 18.4 mₑ. At the edge's own wavevector, the next band of its spin lies 0.88 eV higher. Among the states within 0.1 eV of the edge, that vertical distance falls to about 0.53 eV. The other spin's edge lies about 0.99 eV higher.", "Holes, whose edge lies at the zone-boundary point k = (0.5, 0.5, 0): 7.48 mₑ along b, 8.89 at 6° from a and 12.8 at 6° from the normal to the ab plane, with a harmonic mean of 9.26. Their density-of-states mass, that of one band with both spins which would hold as many carriers as all their valleys do, is 9.01 mₑ. At the edge's own wavevector, the next band of its spin lies 0.20 eV lower. Among the states within 0.1 eV of the edge, that vertical distance falls to about 0.16 eV. The other spin's edge lies about 0.73 eV lower.", "A mass over 50 mₑ is only rough, and the interpolation's noise can make it far too light.", "Each run chooses its own uniform k-mesh, which here has 288 points, so part of any difference from another run may be the mesh's.", "A check of the slopes at some points suggests that the interpolation makes the electrons about 13% too heavy.", "In reality an actinide's 5f bands are much changed by spin–orbit coupling and by correlation, which are left out, so the figures for any edge that is made of them are only a rough guide."], "run_times": {"this_calculation": ["BoltzTraP2, band interpolation and Boltzmann transport (12 atoms, 5 bands, 339 irreducible k-points): 6 s on 4 vCPUs (AMD EPYC)."]}}], "notes_on_the_results": {"notes": ["Electrons, whose edge lies at the zone-boundary point k = (1, 0, 0): 71 mₑ along a, 82 along b and 1100 normal to the ab plane, with a harmonic mean of 110. Their density-of-states mass, that of one band with both spins which would hold as many carriers as all their valleys do, is 17.4 mₑ. At the edge's own wavevector, the next band of its spin lies 0.85 eV higher. Among the states within 0.1 eV of the edge, that vertical distance falls to about 0.50 eV. The other spin's edge lies about 0.93 eV higher.", "The gap of these bands, 1.23 eV, is well under HSE06's, 3.06, so their edges may be other states than the real ones, or have other shapes.", "The remaining notes are on the crystal's structure and ground state.", "The crystal lies 54 meV per atom above another structure of this formula, one built by analogy with a form of BaNpP₂O₈, in space group C2/c.", "The ground state's moments on plutonium are the spins alone, without the orbital moments that spin–orbit coupling brings. The real moments on plutonium, and their order, may be quite different, or they may vanish.", "The magnetic order is undecided, since the lowest states are too close to rank with confidence."], "on_the_method": {"known_error": "We have no test on magnets or on bands as narrow as its electrons' and holes', whose masses depend strongly on the functional, and whose real carriers often hop as small polarons."}}, "run_times": {"this_property": ["Our DFT code, r²SCAN single point with band energies, 5 runs (12 atoms, 240 k-points, spin-polarised): from 26 s (bands at 320 k-points) to 1.8 min (bands at 82 k-points) on 16 vCPUs, summing to 5.0 min.", "BoltzTraP2, band interpolation and Boltzmann transport (12 atoms, 5 bands, 339 irreducible k-points): 4 s on 4 vCPUs (AMD EPYC).", "Together these used 80 vCPU-minutes."]}}